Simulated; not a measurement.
{"formula": "GaGeSbSe", "space_group": "P3m1", "property": "band gap", "method": {"name": "HSE06, without phonons or spin–orbit coupling, but for the values that name the coupling", "program": "dft", "known_error": "In our tests on 27 semiconductors to which it gave under 1 eV, HSE06 missed the measured gap by 0.2 eV on average."}, "notes": ["HSE06's band edges were sought on its k-mesh, at points where the ground state's bands lie at or near their edges, and where its own levels pointed to a narrower gap. So a place that symmetry doesn't fix is usually taken from those bands, and is only rough.", "The change that spin–orbit coupling makes to the gap is from HSE06 made self-consistent with it.", "In our tests on 16 gaps under 4 eV, HSE06 with the coupling was 0.2 eV narrower than measured on average, and it can be 1 eV narrower in an ionic crystal.", "Coordinates of k are in the reciprocal axes of the conventional cell."], "values": {"band_gap_eV": 0.69, "gap_type": "indirect, but nearly direct", "valence_top_at": "near k = (0.03, 0.04, 0.5)", "conduction_bottom_at": "A", "least_direct_gap_eV": 0.71, "least_direct_gap_at": "A", "band_gap_with_spin_orbit_eV": 0.61, "least_direct_gap_with_spin_orbit_eV": 0.64}, "structure": {"cell": {"a": 3.956, "c": 8.052}, "sites": [["Ga", "1a", 0, 0, 0], ["Ge", "1a", 0, 0, 0.3001], ["Sb", "1b", "1/3", "2/3", 0.4577], ["Se", "1c", "2/3", "1/3", 0.8701]], "relaxed_in": "r²SCAN+rVV10", "starting_structure": "a calculated one from the Alexandria database"}, "ground_state": {"method": "r²SCAN+rVV10", "program": "dft", "energy_above_hull_meV_per_atom": 73, "band_gap_eV": 0.49, "band_gap_with_spin_orbit_eV": 0.42, "magnetic_order": "none"}, "notes_on_the_results": {"notes": ["At their nearest, the two edges' k-points lie 0.10 Å⁻¹ apart."]}, "run_times": {"this_property": ["HSE06 single point with band energies, 2 runs (4 atoms): 14 s (50 k-points, bands at 2 k-points) and 26 s (196 k-points, bands at 5 k-points) on 16 vCPUs (AMD EPYC).", "HSE06+SOC single point with band energies (4 atoms, 50 k-points, bands at 2 k-points): 47 s on 16 vCPUs (AMD EPYC).", "Together these used 23 vCPU-minutes."]}}